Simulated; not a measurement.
{"formula": "Li3Mn2TiS6", "space_group": "C2/m", "property": "relaxed structure and formation energy", "method": {"name": "r²SCAN", "program": "dft", "known_error": "On magnetic metals in our tests, it missed measured formation enthalpies by 0.08 eV per atom and volumes by 2% on average. Its competing phases and elements may have used any of our builds. Put on one zero, their energies agreed within 0.13 meV per atom in nine of ten, but about one magnetic run in fifty ended in another state."}, "notes": ["A learned potential took the relaxation's first steps, and DFT finished it. No distortion of lower symmetry was looked for, except any that an order of spins or orbitals brings, so the crystal may be unstable against one.", "The hull is built from a list of measured and predicted phases of these elements, in the same method. Most of those were relaxed by a learned potential and then loosely by DFT, which in a few left the potential's cell as it was.", "In our tests the cohesive energies of 22 transition metals missed by 0.4 eV per atom on average, and a compound carries its elements' errors in proportion.", "The states at the Fermi level are averaged over about 0.1 eV.", "A label such as Li1 counts that element's sites, in the structure's order.", "The formation energy is relative to bcc Li, antiferromagnetic δ-Mn (lower in r²SCAN than its usual form), ω-Ti (lower in r²SCAN than its usual form) and orthorhombic S₈.", "Our list of phases has no other structure of this formula, so none was compared.", "Without a U, r²SCAN can turn an insulating sulfide or selenide with moments into a metal, as r²SCAN did GaV₄S₈ in our tests, though most such metals had no gap in HSE06 either.", "r²SCAN can give a metal moments that are too large, or that the real one lacks, and can choose the wrong order."], "values": {"formation_energy_eV_per_atom": -1.328, "energy_above_hull_meV_per_atom": 23, "cohesive_energy_eV_per_atom": 4.13, "band_gap_eV": 0.0, "states_at_fermi_level_per_eV_per_atom": 0.35, "unenhanced_sommerfeld_coefficient_mJ_per_K2_per_mol_of_atoms": 0.81, "density_g_per_cm3": 3.11, "volume_Å3_per_atom": 16.52, "magnetic_order": "antiferromagnetic", "kind_of_order_is_decided_in_this_method": true, "net_moment_μB_per_formula_unit": 0.0, "dimensions_of_bonding": 3, "is_polar": false, "nearest_neighbours_Å": {"Mn–S": 2.42, "Ti–S": 2.43, "Li–S": 2.58}, "neighbours": {"Li1 and Li2": "6 S at 2.58 to 2.69 Å [LiS₆ octahedron, angles 83 to 96°]", "Mn": "6 S at 2.42 to 2.69 Å [MnS₆ octahedron, uneven bonds, angles 84 to 94°]", "Ti": "6 S (4 at 2.43 and 2 at 2.48 Å) [TiS₆ octahedron]", "S1": "2 Mn at 2.47 Å, 1 Ti at 2.48 Å and 3 Li (2 at 2.63 and 1 at 2.69 Å)", "S2": "3 Mn (2 at 2.42 and 1 at 2.57 Å) and 3 Li (1 at 2.58 and 2 at 2.59 Å)", "S3": "2 Ti at 2.43 Å, 3 Li (1 at 2.59 and 2 at 2.62 Å) and 1 Mn at 2.69 Å"}, "shortest_distances_of_other_pairs_Å": {"Mn–Mn": 3.48, "Li–Li": 3.5, "Ti–Ti": 3.5, "Li–Mn": 3.58, "Li–Ti": 3.64, "Mn–Ti": 3.66}, "lowest_mixture_of_other_formulas": [{"formula": "Li2TiS3", "space_group": "C2/m", "share_of_atoms": 0.5, "formation_energy_eV_per_atom": -1.552, "structure_is_from": "Alexandria"}, {"formula": "LiMnS2", "space_group": "Pnnm", "share_of_atoms": 0.333, "formation_energy_eV_per_atom": -1.166, "structure_is_from": "our own calculations"}, {"formula": "MnS", "space_group": "F-43m", "share_of_atoms": 0.167, "formation_energy_eV_per_atom": -1.12, "structure_is_from": "the Materials Project"}], "energy_above_that_mixture_meV_per_atom": 23}, "structure": {"cell": {"a": 16.05, "b": 3.499, "c": 7.275, "beta": 103.93}, "sites": [["Li", "2a", 0, 0, 0], ["Li", "4i", 0.3313, 0, 0.6657], ["Mn", "4i", 0.3303, 0, 0.1573], ["Ti", "2c", 0, 0, 0.5], ["S", "4i", 0.1588, 0, 0.5982], ["S", "4i", 0.1653, 0, 0.0698], ["S", "4i", 0.4974, 0, 0.7308]], "relaxed_in": "r²SCAN", "before_relaxation": {"source": "a calculated one, made by putting other elements into a structure from the Materials Project or the Crystallography Open Database and relaxing it with the learned potential PET-OMat", "space_group": "C2/m", "cell": {"a": 15.977, "b": 3.496, "c": 7.305, "beta": 104.69}, "sites": [["Li", "2a", 0, 0, 0], ["Li", "4i", 0.3313, 0, 0.6686], ["Mn", "4i", 0.3332, 0, 0.1622], ["Ti", "2c", 0, 0, 0.5], ["S", "4i", 0.1606, 0, 0.5979], ["S", "4i", 0.1676, 0, 0.0686], ["S", "4i", 0.4994, 0, 0.7356]]}}, "notes_on_the_results": {"notes": ["Through its 6 S, Li1 shares edges with 6 Li, 4 Mn and 2 Ti, and corners with 2 Mn and 4 Ti. Through its 6 S, Li2 shares edges with 6 Li, 4 Mn and 2 Ti, and corners with 5 Mn and 1 Ti. Through its 6 S, Mn shares edges with 6 Li, 4 Mn and 2 Ti, and corners with 6 Li. Through its 6 S, Ti shares edges with 6 Li, 4 Mn and 2 Ti, and corners with 6 Li.", "The MnS in the mixture lies 45 meV per atom below its usual form, which is in space group Fm-3m (COD 9008675).", "In its magnetic order, a distortion strains the crystal by up to 0.4% and shifts atoms by up to 0.02 Å, which is averaged out in the structure that is given. Before that averaging, Mn has 6 S at 2.40 to 2.69 Å."]}, "run_times": {"relaxation_and_ground_state": ["The learned potential PET-OMat, first guess at the structure, which DFT may not use (12 atoms): 8 s on 4 vCPUs (AMD EPYC).", "r²SCAN single point (12 atoms, 60 k-points, spin-polarised): 7 s on 4 vCPUs (AMD EPYC).", "r²SCAN single point, 19 runs (spin-polarised): from 5 s (12 atoms, 270 k-points, light settings) to 57 s (24 atoms, 280 k-points) on 16 vCPUs, summing to 5.6 min.", "r²SCAN relaxation, 2 runs (spin-polarised): 11 s (12 atoms, 225 k-points, 7 steps) and 32 s (24 atoms, 120 k-points, 6 steps) on 16 vCPUs.", "r²SCAN single point with band energies (24 atoms, 280 k-points, bands at 304 k-points, spin-polarised): 1.8 min on 16 vCPUs (Intel Xeon).", "Together these used 2.2 vCPU-hours."]}}